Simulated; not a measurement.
{"formula": "Tl4La3CeSe8", "space_group": "R-3m", "property": "magnetic ground state among collinear orders", "method": {"name": "r²SCAN+rVV10", "program": "dft", "known_error": "On compounds of Ce, Yb and the actinides in our tests, it told rightly whether a magnet has a net moment or is an antiferromagnet in 29 of 41, and gave moments to 30 of 43 that have no magnetic order."}, "notes": ["The moments are spins alone, and a site's is that within a sphere whose radius is about 0.4 of its atom's shortest bond.", "The values with spin–orbit coupling rest on a further run, with no atom moved and the spins started along c. All the others leave it out. A small change in Ce's spin doesn't show that the coupling matters little.", "r²SCAN leaves the 4f electron of trivalent Ce at the Fermi level, which can make an insulator a metal. A partly filled 4f shell has several states in r²SCAN, and a calculation can end in one that is up to 0.1 eV per atom above the lowest.", "The moment on Ce is the spin alone, without the orbital moment, which opposes the spin and is usually larger."], "caution": "Some of these results are doubtful; see the notes after them.", "values": {"magnetic_order": "ferromagnetic", "kind_of_order_is_decided_in_this_method": false, "net_moment_μB_per_formula_unit": 1.0, "magnetisation_T": 0.023, "site_moments_μB": {"Ce": 1.02}, "with_spin_orbit": {"sizes_of_spin_moments_μB": {"Ce": 1.0}, "net_spin_moment_μB_per_formula_unit": 0.99}, "without_it_on_the_same_k_points": {"sizes_of_spin_moments_μB": {"Ce": 1.02}, "net_spin_moment_μB_per_formula_unit": 1.0}, "list_of_orders": [{"order": "spins opposed in 2/3 of the Ce–Ce pairs at 8.74 Å and 1/3 at 9.13 Å", "energy_meV_per_magnetic_atom": -261}, {"order": "spins opposed in 2/3 of the Ce–Ce pairs at 8.74 Å and 2/3 at 9.13 Å", "energy_meV_per_magnetic_atom": -261}, {"order": "parallel spins", "energy_meV_per_magnetic_atom": 0}, {"order": "spins opposed in none of the Ce–Ce pairs at 8.74 Å and all at 9.13 Å", "energy_meV_per_magnetic_atom": 0.2}]}, "structure": {"cell": {"a": 8.749, "c": 22.821}, "sites": [["Tl", "3a", 0, 0, 0], ["Tl", "9e", 0.5, 0, 0], ["La", "9d", 0.5, 0, 0.5], ["Ce", "3b", 0, 0, 0.5], ["Se", "6c", 0, 0, 0.2384], ["Se", "18h", 0.1654, 0.8346, 0.5714]], "relaxed_in": "r²SCAN+rVV10", "starting_structure": "a calculated one from the Alexandria database"}, "ground_state": {"method": "r²SCAN+rVV10", "program": "dft", "energy_above_hull_meV_per_atom": 0}, "notes_on_the_results": {"notes": ["By their coarse meshes of k-points, the list's energies can be several meV off.", "The magnetic order is undecided, since the lowest states are too close to rank with confidence. One of them has opposed spins and no net moment, and the values are for another.", "This is the lowest state found from seven collinear starts. The list's distances and energies, per Ce, are from rougher runs with fewer k-points, on the structure relaxed from parallel spins. With the two compared states relaxed and with the full k-points, the best other state lies 0.5 meV per Ce higher. The list leaves out the state without moments, which lies at +362. In the list, the states at 0 and +0.2 are metals.", "The list's differences are far larger than the final runs', so its states probably have other fillings of the orbitals, and those differences aren't couplings of the spins.", "Beside the open 4f shell of trivalent Ce, the gap in r²SCAN+rVV10 usually opens at the 4f levels, and one of this size was typically a third of HSE06's in our tests."]}}